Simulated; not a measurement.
{"formula": "K2MnV4O12", "space_group": "P2_1/c", "property": "a calculation that gave no result", "of": {"calculation": "magnetocrystalline anisotropy", "settings": {"functional": "r2SCAN", "self-consistent": false}}, "method": {"name": "magnetocrystalline anisotropy, for the crystal as relaxed in r²SCAN+U (U = 1.7 eV on Mn and 1 eV on V)", "program": "dft"}, "notes": ["The remaining notes are on the crystal's structure and ground state.", "In our tests on oxides of divalent Mn or Ni, the gap in r²SCAN with a U was mostly too narrow, by up to 1.8 eV.", "r²SCAN+U can choose the wrong magnetic order, or give one to a crystal that really has none."], "caution": "The crystal's structure or ground state is in some doubt; see the notes after the results.", "structure": {"cell": {"a": 8.234, "b": 9.211, "c": 9.664, "beta": 123.28}, "sites": [["K", "4e", 0.2659, 0.2033, 0.4033], ["Mn", "2a", 0, 0, 0], ["V", "4e", 0.214, 0.7165, 0.8772], ["V", "4e", 0.4635, 0.5569, 0.2588], ["O", "4e", 0.0618, 0.622, 0.7088], ["O", "4e", 0.0792, 0.6783, 0.4132], ["O", "4e", 0.2964, 0.0757, 0.1361], ["O", "4e", 0.3621, 0.5929, 0.0419], ["O", "4e", 0.3702, 0.6793, 0.3429], ["O", "4e", 0.4077, 0.1095, 0.7705]], "relaxed_in": "r²SCAN+U (U = 1.7 eV on Mn and 1 eV on V)", "starting_structure": "a measured one from the Crystallography Open Database"}, "ground_state": {"method": "r²SCAN+U", "program": "dft", "energy_above_hull_meV_per_atom": 0, "magnetic_order": "ferromagnetic", "kind_of_order_is_decided_in_this_method": false}, "notes_on_the_results": {"notes": ["The anisotropy is not settled, since spin–orbit coupling cants the spins or mixes the levels too strongly for second variation to hold. Second variation gives K = 5.49 MJ/m³, which isn't given as a value. Spin–orbit coupling is added to the collinear state by second variation. In r²SCAN the spin moments within atomic spheres are Mn 4.05, V1 0.11, V2 0.04 μB. This calculation leaves out the U, so its moments and gap differ from the ground state's. The net spin moment gives μ₀M = 0.19 T. Without spin–orbit coupling, and on a rough k-mesh, the gap is about 1.2 eV. The finest k-mesh has 540 points, with 322 empty bands and a smearing of 0.05 eV.", "The remaining notes are on the crystal's structure and ground state.", "The magnetic order is undecided, since the lowest states are too close to rank with confidence.", "The gap depends on the order: in r²SCAN+U and on the same k-points, another state, with opposed spins and no net moment, has a gap that is 0.07 eV wider."]}, "run_times": {"this_calculation": ["r²SCAN single point with force-theorem magnetic anisotropy, 3 runs (38 atoms, 20 k-points, spin-polarised): from 96 s to 18 min (540-point k-mesh for the non-self-consistent bands) on 16 vCPUs (AMD EPYC), summing to 29 min.", "pymatgen, Ewald sums of magnetic dipoles: 1 s on 4 vCPUs (AMD EPYC).", "Together these used 7.8 vCPU-hours."]}}